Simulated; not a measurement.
{"formula": "Ca2VN3", "space_group": "C2/c", "property": "spin–orbit splittings at the band edges", "method": {"name": "r²SCAN with spin–orbit coupling", "program": "dft", "known_error": "In our tests on 11 semiconductors with no atom heavier than tellurium, r²SCAN's split-off energies were typically 5% under the measured ones (in Carrier and Wei, arXiv:cond-mat/0403409), while its gaps are usually too narrow, and its spin splittings have had only one test against measurement (Sakano et al., arXiv:1205.3005)."}, "notes": ["The bands, and so the gap, were made self-consistent with spin–orbit coupling, with no atom moved.", "The crystal has an inversion, which with time reversal keeps every level twofold, so no band's spins are split.", "Coordinates of k are in the reciprocal axes of the conventional cell.", "The remaining notes are on the crystal's structure and ground state.", "The gap in r²SCAN is typically 20 to 30% too narrow, by our tests."], "structure": {"cell": {"a": 5.58, "b": 10.385, "c": 11.58, "beta": 92.19}, "sites": [["Ca", "8f", 0.2286, 0.1127, 0.4229], ["Ca", "8f", 0.2409, 0.2029, 0.8526], ["V", "8f", 0.2338, 0.4998, 0.8378], ["N", "4e", 0, 0.006, 0.25], ["N", "4e", 0, 0.5881, 0.25], ["N", "8f", 0.1776, 0.3371, 0.371], ["N", "8f", 0.2162, 0.0924, 0.0381]], "relaxed_in": "r²SCAN", "starting_structure": "a measured one from the Crystallography Open Database"}, "values": {"r²SCAN_gap_without_the_coupling_eV": 1.99, "r²SCAN_gap_with_the_coupling_eV": 1.99, "valence_top_at": "near k = (0.13, 1, 0.1)", "conduction_bottom_at": "near k = (0.02, 0.01, −0.26)", "valence_spin_splitting_meV": 0, "valence_spin_splitting_coefficient_α_eV_Å": 0, "conduction_spin_splitting_meV": 0, "conduction_spin_splitting_coefficient_α_eV_Å": 0}, "ground_state": {"method": "r²SCAN", "program": "dft", "energy_above_hull_meV_per_atom": 0, "magnetic_order": "none"}, "notes_on_the_results": {"notes": ["Without the coupling, neither edge is a threefold level that lies clear of the other bands, so no split-off energy is given."]}, "run_times": {"this_property": ["r²SCAN+SOC single point with band energies (24 atoms, 30 k-points, with a search for the band edges): 21 min on 16 vCPUs (Intel Xeon)."]}}